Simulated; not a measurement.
{"formula": "SiC", "space_group": "R3m", "property": "point defect", "of": {"defect": "Al on C's site", "site": ["C", "3a", 0, 0, 0.2395]}, "method": {"name": "r²SCAN supercell at one k-point, searched from several starting structures in PBEsol, corrected for its size, and set against HSE06's band edges", "program": "VASP 6.6.1, with our DFT code for the band edges and the permittivity, and pydefect 0.10.1 for the correction", "known_error": "Twenty-four acceptors' levels were 0.26 eV from measured ones on average, and mostly too deep; formation energies were 0.5 eV off for Schottky and Frenkel pairs, nearly all in halides, and a like calculation of neutral oxygen vacancies was 0.8 eV off."}, "notes": ["The remaining notes are on the crystal's structure and ground state.", "The gap in r²SCAN is typically 20 to 30% too narrow, by our tests."], "caution": "Some of these results are doubtful; see the notes after them.", "structure": {"cell": {"a": 3.079, "c": 60.41}, "sites": [["Si", "3a", 0, 0, 0], ["Si", "3a", 0, 0, 0.0834], ["Si", "3a", 0, 0, 0.2083], ["Si", "3a", 0, 0, 0.2917], ["Si", "3a", 0, 0, 0.4584], ["Si", "3a", 0, 0, 0.5833], ["Si", "3a", 0, 0, 0.7084], ["Si", "3a", 0, 0, 0.8333], ["C", "3a", 0, 0, 0.0312], ["C", "3a", 0, 0, 0.1146], ["C", "3a", 0, 0, 0.2395], ["C", "3a", 0, 0, 0.3229], ["C", "3a", 0, 0, 0.4896], ["C", "3a", 0, 0, 0.6147], ["C", "3a", 0, 0, 0.7397], ["C", "3a", 0, 0, 0.8646]], "relaxed_in": "r²SCAN", "starting_structure": "a measured one from the Crystallography Open Database"}, "values": {"host_band_gap_eV": 2.61, "stable_charges": [3, 2, 1, 0, -1], "further_charges_may_be_stable": true, "transition_levels": [{"charges": "+3/+2", "above_valence_band_eV": 0.82, "below_conduction_band_eV": 1.79}, {"charges": "+2/+1", "above_valence_band_eV": 0.92, "below_conduction_band_eV": 1.69}, {"charges": "+1/0", "above_valence_band_eV": 1.39, "below_conduction_band_eV": 1.22}, {"charges": "0/-1", "above_valence_band_eV": 2.25, "below_conduction_band_eV": 0.36}], "formation_energy_with_fermi_level_at_valence_band_top_eV": {"+3": 4.14, "+2": 4.96, "+1": 5.87, "0": 7.26, "-1": 9.52}, "formation_energy_with_fermi_level_in_mid_gap_eV": 7.18, "growth_for_these_energies": {"favours_the_defect": "most", "chemical_potentials_from_elements_at_0_K_eV": {"Al": 0.0, "C": -0.6}, "in_equilibrium_with": ["elemental Al", "elemental Si"]}, "unpaired_electrons": {"+3": 0, "+2": null, "+1": null, "0": 1, "-1": 0}, "capture_of_a_carrier": {"charge_before": -1, "captures": "hole", "zero_phonon_line_eV": 2.25, "relaxation_energy_eV": 0.32, "mean_phonon_energy_meV": 91, "huang_rhys_factor": 3.5, "classical_barrier_to_nonradiative_capture_eV": 2.97, "emission_peak_if_radiative_eV": 1.94, "emission_width_at_300_K_eV": 0.41}}, "measured": ["Measured on SiC (phase not stated): defect level above the valence band 0.275 eV (for Al, acceptor).", "Measured on SiC (phase not stated): defect level above the valence band 0.27 eV (for Al, acceptor, thermal activation energy at low concentration).", "Measured on SiC (6H, P63mc): defect level above the valence band 200 meV, or 0.2 eV (for Al, acceptor).", "Measured on SiC (4H, P63mc): defect level above the valence band 180 meV (for Al, acceptor, Hall effect).", "Measured on SiC (phase not stated): defect level above the valence band 260 meV (for Al, acceptor).", "Measured on SiC (6H, P63mc): defect level above the valence band 0.239 eV (for Al, acceptor)."], "ground_state": {"method": "r²SCAN", "program": "our DFT code", "energy_above_hull_meV_per_atom": 0, "magnetic_order": "none"}, "notes_on_the_results": {"notes": ["Charges from +3 to −1 were calculated, in a supercell of 144 atoms whose images lie 9.2 Å apart. There, at one mean-value k-point, away from Γ, VASP relaxed 20 defect structures with PBEsol, and then, with r²SCAN, the best at each charge that the defect held. A relaxation stops, often at its first step in the second functional, once it is predicted to gain under 4 meV more in the first or 8 meV in the second, and that gain is counted. One that runs out of steps may have up to 50 meV left. The size correction (after Kumagai and Oba) uses a static permittivity of 9.8 to 10.1 by axis. Of three sites it is on the one that is lowest at a charge of −1, by 0.01 and 0.06 eV in PBEsol. Its other charges were started only there, and on another site its levels may differ. Of the eight sites that C has, only three were calculated.", "Aligned by the mean electrostatic potential, HSE06's valence-band top lies 0.49 eV below r²SCAN's, and its conduction-band bottom 0.02 eV above r²SCAN's, whose gap is 2.10 eV with the supercell's settings. Unless it is said below, a deep level stays put while those edges move, so its depth changes by that edge's shift.", "At a charge of −1, it has 4 Si at 2.17 Å, where C had 4 Si at 1.89 Å. At a charge of 0, with one unpaired electron and 75% of the atoms' spin on two Si, one Al and two C, it has 4 Si at 2.18 to 2.23 Å, where C had 4 Si at 1.89 Å. At a charge of +1, with two unpaired electrons and 40% of the atoms' spin on one Al and two Si, it has 4 Si at 2.20 to 2.25 Å, where C had 4 Si at 1.89 Å. At a charge of +2, with one unpaired electron and 49% of the atoms' spin on one Al, one Si and one C, it has 4 Si at 2.19 to 2.35 Å, where C had 4 Si at 1.89 Å. At a charge of +3, it has 3 C at 2.05 to 2.10 Å and 3 Si at 2.21 to 2.34 Å, where C had 4 Si at 1.89 Å (of which 1 Si is now 3.41 Å away), and lies 1.4 Å off the site.", "At a charge of −1 the defect can capture a hole from the valence-band top, which frees 2.25 eV. The atoms then move, by 0.8 amu^½ Å in mass-weighted distance, and give 0.32 eV to phonons, so the emission peaks at 1.94 eV. Of that relaxation, 0.06 eV is the correction for the cell's size, mostly for the ions' polarisation beyond it. The motion and its forces are only those within the cell. By the forces that set off that motion, the phonons' mean energy is 91 meV, and so the Huang–Rhys factor is 3.5. That makes the band 0.40 eV wide at half its height in the cold, and 0.41 eV at 300 K. The two states' parabolas cross 3.0 eV up, which is the classical barrier to capture without light. Any error in HSE06's gap passes into these energies. Stiff modes rule the phonons' mean energy, so the Huang–Rhys factor is a lower bound. In our tests in GaN, this method's emission peaks were 0.15 to 0.9 eV too low.", "The spin isn't settled, since with three unpaired electrons the charge of +2 lies only about 0.08 eV higher than with one; and with no unpaired electrons the charge of +1 lies only about 0.03 eV higher than with two.", "The charge +2 is stable by only 0.05 eV, which is within this method's error, so it may not be stable at all. No charge more positive than +3 was calculated, though it may reach one, so a level may be missing, and the formation energy too high. Each charge's spin was chosen at a k-point that splits degenerate levels, and in PBEsol unless another came close there, so a higher one may be the true one. Only the nearest neighbours are listed, so longer bonds may be left out. HSE06 often makes so wide a gap too narrow, by a few tenths of an eV or, in the widest, by over 2 eV, so levels may lie further from one edge or both than is given, and one just inside the true gap may be missed. The edges' error also passes into the formation energies of charged states, and of those with a shallow or localised carrier."]}, "run_times": {"this_property": ["Our DFT code, r²SCAN single point (16 atoms, 64 k-points): 6 s on 4 vCPUs (Intel Xeon 6975P-C).", "Our DFT code, HSE06 single point with band energies (16 atoms, 64 k-points, bands at 1 k-point): 32 s on 16 vCPUs (Intel Xeon).", "Our DFT code, r²SCAN single point with band energies (16 atoms, 121 k-points, bands at 4 k-points): 5 s on 4 vCPUs (AMD EPYC 9R45).", "Our DFT code, r²SCAN DFPT Γ-point phonons, permittivity and Born charges with their ground state (16 atoms, 64 k-points, further k-points of its own for the field's response): 25 s on 16 vCPUs (AMD EPYC).", "pydefect, finite-size charge corrections, 25 runs: 2 to 4 s each on 4 vCPUs (AMD EPYC), summing to 72 s.", "Its runs, timed or not, include those on the perfect crystal, and any on an element, but not those behind its hull of competing phases."]}}